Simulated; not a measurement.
{"formula": "MnGe2Te2F2", "space_group": "P-4m2", "property": "relaxed structure and formation energy", "method": {"name": "r²SCAN", "program": "dft", "known_error": "On compounds other than oxides and halides in our tests, it missed measured formation enthalpies by 0.06 eV per atom and volumes by 1.6% on average. Its competing phases and elements may have used any of our builds. Put on one zero, their energies agreed within 0.13 meV per atom in nine of ten, but about one magnetic run in fifty ended in another state."}, "notes": ["A learned potential took the relaxation's first steps, and DFT finished it. No distortion of lower symmetry was looked for, except any that an order of spins or orbitals brings, so the crystal may be unstable against one.", "The values with spin–orbit coupling rest on a further run, with no atom moved and the spins started along c. All the others leave it out.", "The hull is built from a list of measured and predicted phases of these elements, in the same method. Most of those were relaxed by a learned potential and then loosely by DFT, which in a few left the potential's cell as it was.", "In our tests the cohesive energies of 22 transition metals missed by 0.4 eV per atom on average, and a compound carries its elements' errors in proportion.", "A label such as F1 counts that element's sites, in the structure's order.", "Our list of phases has no other structure of this formula, so none was compared.", "Its gap is called direct or indirect in the zone of the magnetic cell, which is twice as large as the crystal's primitive cell and folds its bands.", "r²SCAN can choose the wrong magnetic order, or give one to a crystal that really has none."], "caution": "Some of these results are doubtful; see the notes after them.", "values": {"formation_energy_eV_per_atom": -0.843, "energy_above_hull_meV_per_atom": 435, "cohesive_energy_eV_per_atom": 3.31, "band_gap_eV": 0.33, "gap_is_direct": false, "least_direct_gap_eV": 1.36, "density_g_per_cm3": 5.61, "volume_Å3_per_atom": 20.88, "magnetic_order": "antiferromagnetic", "kind_of_order_is_decided_in_this_method": true, "net_moment_μB_per_formula_unit": 0.0, "formation_energy_with_spin_orbit_eV_per_atom": -0.837, "band_gap_with_spin_orbit_eV": 0.32, "dimensions_of_bonding": 3, "is_polar": false, "nearest_neighbours_Å": {"Ge–F": 2.39, "Mn–Te": 2.71}, "neighbours": {"Mn": "4 Te at 2.71 Å [MnTe₄ tetrahedron, angles 93 to 118°]", "Ge": "4 F at 2.39 Å and 4 Te at 3.16 Å", "Te": "2 Mn at 2.71 Å (93° apart) and 4 Ge at 3.16 Å", "F1": "4 Ge at 2.39 Å", "F2": "4 Ge at 2.39 Å"}, "shortest_distances_of_other_pairs_Å": {"Ge–Ge": 3.89, "Mn–Ge": 3.89, "Mn–Mn": 3.94}, "lowest_mixture_of_other_formulas": [{"formula": "GeTe", "space_group": "R-3m", "share_of_atoms": 0.571, "formation_energy_eV_per_atom": -0.066, "structure_is_from": "Alexandria"}, {"formula": "MnF2", "space_group": "P4_2/mnm", "share_of_atoms": 0.429, "formation_energy_eV_per_atom": -2.892, "structure_is_from": "the Materials Project"}], "energy_above_that_mixture_meV_per_atom": 435}, "structure": {"cell": {"a": 3.936, "c": 9.434}, "sites": [["Mn", "1a", 0, 0, 0], ["Ge", "2g", 0, 0.5, 0.3561], ["Te", "2g", 0, 0.5, 0.8032], ["F", "1c", 0.5, 0.5, 0.5], ["F", "1d", 0, 0, 0.5]], "relaxed_in": "r²SCAN", "before_relaxation": {"source": "a calculated one from the Open Quantum Materials Database", "space_group": "P-4m2", "cell": {"a": 3.906, "c": 9.418}, "sites": [["Mn", "1a", 0, 0, 0], ["Ge", "2g", 0, 0.5, 0.3558], ["Te", "2g", 0, 0.5, 0.8036], ["F", "1c", 0.5, 0.5, 0.5], ["F", "1d", 0, 0, 0.5]]}}, "notes_on_the_results": {"notes": ["Through its 4 Te, Mn shares edges with 4 Ge, and corners with 4 Mn (Mn–Te–Mn 93°) and 8 Ge. Through its 4 Te and 4 F, Ge shares faces with 4 Ge, edges with 2 Mn and 4 Ge, and corners with 4 Mn and 4 Ge.", "The strongest bonds, judged by their lengths, form layers, but the longer bonds between those, of which the shortest is Ge–Te at 3.16 Å, add up to enough for the network to count as three-dimensional.", "The formation energy is relative to antiferromagnetic δ-Mn (lower in r²SCAN than its usual form), diamond Ge, trigonal Te and F₂ molecules.", "Without a U, the gap in r²SCAN of a compound with moments on an open d shell can be several times too narrow."]}, "run_times": {"relaxation_and_ground_state": ["The learned potential PET-OMat, first guess at the structure, which DFT may not use (7 atoms): 12 s on 4 vCPUs (AMD EPYC).", "r²SCAN single point, 8 runs (spin-polarised): from 9 s (7 atoms, 128 k-points, light settings) to 27 s (7 atoms, 256 k-points) on 4 vCPUs (AMD EPYC), summing to 2.4 min.", "r²SCAN relaxation (7 atoms, 128 k-points, spin-polarised, 6 steps): 25 s on 4 vCPUs (AMD EPYC).", "r²SCAN relaxation, 3 runs (spin-polarised): from 12 s (14 atoms, 147 k-points, 2 steps) to 18 s (7 atoms, 256 k-points, 4 steps) on 16 vCPUs (AMD EPYC), summing to 47 s.", "r²SCAN single point with band energies, 2 runs (14 atoms, 147 k-points, spin-polarised): 14 s (bands at 14 k-points) and 23 s (bands at 60 k-points) on 16 vCPUs (AMD EPYC).", "r²SCAN single point with band energies (14 atoms, 75 k-points, bands at 10 k-points, spin-polarised): 30 s on 4 vCPUs (AMD EPYC).", "r²SCAN+SOC single point with band energies (14 atoms, 75 k-points, bands at 10 k-points): 96 s on 16 vCPUs (AMD EPYC).", "Together these used 62 vCPU-minutes."]}}